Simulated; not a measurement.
{"property": "capture of carriers at a defect's level", "host": "wurtzite GaN", "formula": "GaN", "space_group": "P6_3mc", "defect": "Co on a site of Ga", "symbol": "Co_Ga", "level": "(+1/0)", "series": ["Capture at the levels of Co_Ga in wurtzite GaN", "Capture at the (+1/0) level of Co_Ga in wurtzite GaN, alone and with a neighbouring defect", "Capture at the (+1/0) level of defects on a site of Ga in wurtzite GaN", "Capture at the (+1/0) level of Co on a cation's site, in several hosts"], "method": "Every value is calculated by DFT, and not measured, in our plane-wave PAW DFT code. Each is under its method's name: the screened hybrid HSE06; DD-r²SCAN, which is r²SCAN with a share of 1/ε∞ = 0.184 of unscreened exact exchange; the middle-range hybrid HISS; or plain r²SCAN, whose gap is too narrow. The cell has 156 sites, on r²SCAN's lattice, with one mean-value k-point and smooth cutoffs centred on 480 eV (HSE06 and HISS) and 510 eV (DD-r²SCAN and r²SCAN). Each charge's start came from a search of many sites, shapes and spins in r²SCAN and HSE06. HSE06 relaxed those starts. To find two states that a downhill path joins, one charge's structure is then given the other charge and relaxed. Each method relaxed both states at those spins, and followed each along the line through the minima, with closed shells kept unpolarised. Lower electronic states were searched for at both minima's structures, and not at the other points. The points take a looser SCF tolerance than the default, which moved a test's energy by under 0.2 meV. Where the carrier leaves its orbital on the defect, the difference of the two curves is extended as a straight line. Levels have Kumagai and Oba's correction (Phys. Rev. B 89, 195205), and count from that method's own band edges. The ions beyond the cell are added, as a second vibration that a point charge displaces, to the relaxation energies, Huang–Rhys factors, light, barriers and cross-sections. Cross-sections follow Alkauskas, Yan and Van de Walle (Phys. Rev. B 90, 075202), on each method's anharmonic curves. All take HSE06's electron–phonon coupling with the bands within 26 meV of the edge, uncorrected for the cell's charge, and a point charge's Sommerfeld factor at HSE06's harmonic mean mass. That analysis is by our own code. There is no spin–orbit coupling, dispersion term, vibrational entropy or narrowing of the gap by vibrations.", "lab_check": {"result": "This kind missed most of the marks that were set before it was compared with measurements. Only its levels passed. The figures are HSE06's, mostly for Si, Ge and GaN, and no gate oxide or silicon nitride was checked.", "levels": "Passed in HSE06 and DD-r²SCAN, and missed in the other two. 55 of 57 were found, and missed by 0.13 eV on average (10% of the gap), and by up to 0.67. DD-r²SCAN's missed by 0.13, HISS's by 0.18 and r²SCAN's by 0.28. Differences within a host missed by 0.14 eV, which is 90% of their mean size, though those over 0.2 eV had the right sign in 93% of pairs. The only three in oxides (Ga₂O₃ and ZnO) were all about 0.4 eV too shallow (34 to 71% of their depth). HSE06's gaps of GaN and AlN are 8% too narrow, and the other hybrids' 5 to 16% too wide. Oxides' gaps may be further off.", "relaxation_energies": "Missed. 20 were too large by 0.17 eV on average (53% of the measured mean), as an offset and not a factor, and the other hybrids' were larger still. In GaN about 0.07 eV of that comes from how the measured ones are defined. Changes within a host were good to 28%, and those over 0.1 eV had the right sign in 96% of pairs. Ten phonon energies were 37% too low, largely as they leave out the ions beyond the cell.", "light": "Missed. All 16 energies were too low, by 0.45 eV on average (17%; DD-r²SCAN's missed by 12% and HISS's by 11%) and by up to 1.3 in ZnO, though changes over 0.2 eV within a host all had the right sign. Ten widths in GaN were within 11% on average, but their order was unreliable.", "cross_sections": "Missed badly. 30 of 44 got a value. The 16 that release under three times their relaxation energy were off by a median factor of 10, and by up to 10⁵. The other 14 were off by a median factor of about 6,000, and by up to 10¹⁰ or more, nearly all too low, as were all 7 at attractive centres.", "barriers": "Missed. The cross-sections' own had a value for only 11, which missed by 0.02 eV on average, or as much as their size. Of the 16 classical barriers on the curves, 8 were under 0.1 eV, and the rest were 0.12 to 2.3 eV. So a high barrier or a small cross-section here doesn't show that the real capture is slow."}, "known_error": "A random sample, of 69 levels of 25 defects, was repeated in HSE06 in a cell about twice as large, at one k-point. In gaps over 2 eV the levels moved by 0.3% of the gap on average, the relaxation energies by 1.5% of their mean and the barriers by 5% of theirs. In narrower gaps those were 1.3%, 7% and 27%, the last mostly in a few cases. Cross-sections typically moved under twofold, but at worst by over 10⁵ (in Ge). By the later, fuller set of those repeats, about one in nine distances between the minima, and one in seven Huang–Rhys factors, moved by 10% or more. Searching 26 crossings in all coordinates changed their barriers by about 20% of their mean, and lowered 5 by over 0.1 eV. In a small cell, VASP's HSE06 repeated 172 sums of the two relaxation energies to 0.3% of their mean in the wider gaps, and to 0.5% in the narrower. In one more it ended in another electronic state, and was 55% higher. A barrier that rests on an extended curve is rough. Searching 47 defects again, with three times the random moves, found a state that was over 0.1 eV lower at 5 of their 154 stable charges (3%), all in oxides.", "definitions": "Q is the mass-weighted distance along the straight line from the higher charge's minimum (x = 0) to the lower's (x = 1). A charge's relaxation energy is its energy at the other's structure above its own minimum. Its phonon energy is from the cell's curvature along Q about that minimum, and its Huang–Rhys factor counts the phonons in its relaxation. A barrier on the curves is the least classical energy at which the two states meet, with the carrier at its band's edge. Tunnelling or a crossing off the line can make a real activation energy far lower, and a repulsive centre's field adds to it. Marcus's is (released − λ)²/4λ, for the mean relaxation energy λ, where the two are within twofold. A capture is inverted if it releases more than the final charge's relaxation energy. Light's energies are vertical ones, between the level and that band's edge. They're given where they lie in the gap and both charges keep the carrier on the defect, and don't show that it glows. A width is at half height, for a Gaussian. It takes one vibration along the line for all those in the cell, and so is narrower than they would give wherever soft and stiff ones both take part. A cross-section is for direct capture by many phonons alone, into one final structure, and is the coefficient over √(3kT/m), with the density-of-states mass. It leaves out capture through excited or hydrogen-like states, other vibrations, Auger capture and light, so a real one can be far larger. The carrier is taken to be in its band, though many oxides trap holes by themselves. A host's atom between the sites, with an empty site beside it, has sometimes just swung aside by about 1 Å, with its bonds whole. A small v is a vacancy.", "band_gap_eV": {"HSE06": 3.21, "DD-r²SCAN": 3.69, "HISS": 4.06, "r²SCAN": 2.36}, "level_above_valence_band_eV": {"HSE06": 0.09, "DD-r²SCAN": 0.36, "HISS": 0.04, "r²SCAN": 0.14}, "distance_between_the_minima_u½Å": {"HSE06": 0.89, "DD-r²SCAN": 0.91, "HISS": 0.95, "r²SCAN": 0.79}, "longest_move_of_an_atom_Å": {"HSE06": 0.05, "DD-r²SCAN": 0.05, "HISS": 0.05, "r²SCAN": 0.05}, "part_of_each_relaxation_energy_from_ions_beyond_the_cell_eV": 0.14, "states": [{"charge": 1, "net_spin_μB": 5, "structure_in_HSE06": "One Co lies on a 4-fold site of Ga, with 4 N at 1.90 Å.", "relaxation_energy_eV": {"HSE06": 0.39, "DD-r²SCAN": 0.4, "HISS": 0.41, "r²SCAN": 0.34}, "phonon_energy_meV": {"HSE06": 52, "DD-r²SCAN": 51, "HISS": 49, "r²SCAN": 52}, "Huang_Rhys_factor": {"HSE06": 6.4, "DD-r²SCAN": 6.6, "HISS": 6.9, "r²SCAN": 5.4}}, {"charge": 0, "net_spin_μB": 4, "structure_in_HSE06": "One Co lies on a 4-fold site of Ga, with 4 N at 1.94 to 1.96 Å.", "relaxation_energy_eV": {"HSE06": 0.42, "DD-r²SCAN": 0.42, "HISS": 0.44, "r²SCAN": 0.36}, "phonon_energy_meV": {"HSE06": 54, "DD-r²SCAN": 53, "HISS": 52, "r²SCAN": 54}, "Huang_Rhys_factor": {"HSE06": 6.7, "DD-r²SCAN": 6.8, "HISS": 7.2, "r²SCAN": 5.6}}], "electron_capture": {"reaction": "Co_Ga(+1) + e⁻ → Co_Ga(0)", "centre": "attractive", "energy_released_eV": {"HSE06": 3.13, "DD-r²SCAN": 3.33, "HISS": 4.02, "r²SCAN": 2.23}, "barrier_rests_on_an_extended_curve_in": "HSE06", "barrier_on_the_curves_eV": {"HSE06": "over 2.5", "DD-r²SCAN": "over 2.5", "HISS": "over 2.5"}, "Marcus's_barrier_eV": {"HSE06": "over 2.5", "DD-r²SCAN": "over 2.5", "HISS": "over 2.5", "r²SCAN": "over 2.5"}, "emitted_light_eV": {"HSE06": 2.71, "DD-r²SCAN": 2.9, "HISS": 3.58, "r²SCAN": 1.87}, "its_width_at_0_K_eV": {"HSE06": 0.4, "DD-r²SCAN": 0.4, "HISS": 0.4, "r²SCAN": 0.37}, "doubts_on_the_cross_section": "In HSE06 the capture releases over three times its relaxation energy, where one vibration gives far too little, and other routes usually take over. The coupling along the line is very weak, as it is where symmetry forbids it, so other vibrations, or a band just past the edge, may carry the capture. The coupling is that of one of several orbitals of nearly the same energy, so the carrier's own may differ. An attractive centre often captures much faster through its hydrogen-like states.", "direct_multiphonon_cross_section_at_300_K_cm²": {"HSE06": "under 1e-24", "DD-r²SCAN": "under 1e-24", "HISS": "under 1e-24", "r²SCAN": "under 1e-24"}, "in_HSE06": {"coupling_eV_per_u½Å": 0.0006, "coupling_taken_at": "Co_Ga(+1)", "Sommerfeld_factor_at_300_K": 7.4}}, "hole_capture": {"reaction": "Co_Ga(0) + h⁺ → Co_Ga(+1)", "centre": "neutral", "energy_released_eV": {"HSE06": 0.09, "DD-r²SCAN": 0.36, "HISS": 0.04, "r²SCAN": 0.14}, "barrier_on_the_curves_eV": {"HSE06": 0.06, "DD-r²SCAN": 0.0, "HISS": 0.09, "r²SCAN": 0.03}, "Marcus's_barrier_eV": {"HSE06": 0.06, "DD-r²SCAN": 0.0, "HISS": 0.09, "r²SCAN": 0.03}, "absorbed_light_that_frees_the_carrier_eV": {"HSE06": 0.51, "DD-r²SCAN": 0.79, "HISS": 0.48, "r²SCAN": 0.5}, "doubts_on_the_cross_section": "The coupling is that of one of several orbitals of nearly the same energy, so the carrier's own may differ.", "direct_multiphonon_cross_section_at_300_K_cm²": {"HSE06": 5.6e-18, "DD-r²SCAN": 6.5e-17, "HISS": 2.3e-18, "r²SCAN": 1.6e-17}, "its_range_among_the_hybrids_in_decades": 1.5, "in_HSE06": {"coupling_eV_per_u½Å": 0.0045, "coupling_taken_at": "Co_Ga(+1)", "Sommerfeld_factor_at_300_K": 1.0, "coefficient_at_300_K_cm³_per_s": 5.6e-11, "cross_section_cm²": {"150 K": 6.4e-18, "450 K": 5.7e-18}, "its_activation_energy_near_300_K_eV": 0.0}}, "agreement_between_methods": {"the_level_lies": {"in the gap's lower half": "HSE06, DD-r²SCAN, HISS and r²SCAN"}, "the_lower_barrier_on_the_curves_is": {"the hole's": "HSE06, DD-r²SCAN, HISS and r²SCAN"}, "the_electron's_capture_is": {"inverted": "HSE06, DD-r²SCAN, HISS and r²SCAN"}, "the_hole's_capture_is": {"not inverted": "HSE06, DD-r²SCAN, HISS and r²SCAN"}, "range_of_λ_among_the_hybrids_as_percent_of_its_mean": 4}, "atoms_in_HSE06": {"orbital_that_takes_the_carrier": "By Löwdin's projections at x = 0.5 and one k-point, which can make like atoms differ, it has 80% on Co1 (mostly d), and 1% on the half of the atoms that is furthest from the defect.", "bonds_and_near_distances_that_change_most_Å_from_+1_to_0": ["N1–Co1 1.897 → 1.958", "N2–Co1 1.902 → 1.947", "Ga1–N1 1.988 → 1.944", "Ga2–N4 1.994 → 1.950", "N2–Ga3 1.985 → 1.942", "N4–Co1 1.904 → 1.947"], "columns": "atom | place at x = 0, in Å from the defect's middle | move to x = 1, in Å | moments at x = 0 and 1, in μB | Bader charges likewise", "nearest_atoms": ["Co1 | 0.00 0.00 0.00 | 0.01 0.00 -0.01 | 3.17 3.02 | 1.51 1.44", "N1 | 0.00 0.00 1.90 | 0.01 -0.01 0.05 | 0.32 0.16 | -1.54 -1.63", "N2 | 0.00 1.79 -0.63 | -0.01 0.04 -0.02 | 0.32 0.17 | -1.55 -1.63", "N3 | 1.56 -0.90 -0.63 | 0.04 -0.03 0.00 | 0.32 0.17 | -1.55 -1.63", "N4 | -1.56 -0.90 -0.63 | -0.04 -0.01 -0.02 | 0.32 0.17 | -1.55 -1.63", "Ga1 | 1.61 -0.93 2.59 | -0.02 0.01 0.00 | 0.02 0.02 | 1.69 1.69", "Ga2 | -1.59 -0.92 -2.62 | -0.01 0.00 0.02 | 0.02 0.01 | 1.69 1.69", "Ga3 | -1.61 2.76 0.01 | 0.02 0.00 -0.01 | 0.02 0.01 | 1.69 1.69"]}, "curves_in_HSE06": {"columns": "x | Q in u½Å | the cell's energy in eV above its own minimum, of Co_Ga(+1) | of Co_Ga(0). Brackets mark a point that the curve leaves out, as one charge's electrons are changing their state there or before it, and a dash one that wasn't obtained.", "points": ["-3.13 | -2.78 | 2.605 | (4.616)", "-2.31 | -2.05 | 1.405 | 3.007", "-1.52 | -1.35 | 0.604 | 1.749", "-0.74 | -0.66 | 0.142 | 0.836", "0.00 | 0.00 | 0.000 | 0.275", "0.25 | 0.22 | 0.016 | 0.155", "0.50 | 0.44 | 0.063 | 0.069", "0.75 | 0.67 | 0.141 | 0.017", "1.00 | 0.89 | 0.250 | 0.000", "1.71 | 1.52 | 0.724 | 0.140", "2.47 | 2.20 | 1.481 | 0.601", "3.25 | 2.89 | (1.656) | 1.401", "4.06 | 3.61 | – | 2.600"]}, "host_crystal": {"primitive_cell_Å": ["3.1839 0.0000 0.0000", "-1.5920 2.7574 0.0000", "0.0000 0.0000 5.1846"], "supercell_matrix": [[3, -1, 1], [-2, -3, 2], [1, -2, -2]], "nearest_image_Å": 12.6, "means_over_directions_in_r²SCAN": {"optical_permittivity": 5.43, "static_permittivity": 9.95, "mean_longitudinal_optical_phonon_meV": 91}, "masses_of_one_band_and_valley_in_HSE06": {"electron": {"density_of_states": 0.2, "harmonic_mean": 0.2}, "hole": {"density_of_states": 1.4, "harmonic_mean": 0.51}}}, "run_times": ["HSE06 relaxation and search for lower electronic states in our DFT code, 3 runs (156 atoms): 42 to 104 s each on one H100.", "HSE06 in our DFT code: both charges' relaxations, the points of both curves, and the searches for lower electronic states (156 atoms): 479 s on one H100.", "HSE06 relaxation of the perfect supercell, and band edges in the primitive cell, in our DFT code (156 atoms): 19 s on one H200.", "HSE06 electron–phonon couplings with the band edges in our DFT code (156 atoms): 88 s on one H100.", "DD-r²SCAN in our DFT code: both charges' relaxations, the points of both curves, and the searches for lower electronic states (156 atoms): 479 s on one H100.", "DD-r²SCAN relaxation of the perfect supercell, and band edges in the primitive cell, in our DFT code (156 atoms): 17 s on one H200.", "HISS in our DFT code: both charges' relaxations, the points of both curves, and the searches for lower electronic states (156 atoms): 482 s on one H100.", "HISS relaxation of the perfect supercell, and band edges in the primitive cell, in our DFT code (156 atoms): 28 s on one H200.", "r²SCAN in our DFT code: both charges' relaxations, the points of both curves, and the searches for lower electronic states (156 atoms): 3,041 s on 32 vCPUs (Intel Xeon).", "r²SCAN relaxation of the perfect supercell, and band edges in the primitive cell, in our DFT code (156 atoms): 12 s on one H200."]}